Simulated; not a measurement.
{"material": "amorphous Si₆₈Y₂₄Sr₈ oxide", "family": "silicate glasses and oxynitrides", "design": {"base": "Si", "second": "Y", "second_percent": 24, "third": "Sr", "third_percent": 8, "fourth": null, "fourth_percent": 0, "nitrogen": 0}, "nominal_atomic_percent": {"O": 64.29, "Si": 24.29, "Sr": 2.86, "Y": 8.57}, "method": "One cell of this glass, which learned potentials quenched from the melt and DFT then relaxed. One cell's values scatter about the glass's. Springs kept the hot anions from pairing. So fast a quench leaves more disorder than a real glass has, and the composition may really crystallise or unmix. VASP then calculated the cells in r²SCAN+rVV10 at one k-point, without spin. A cell counts as relaxed if no force is over 0.15 eV/Å. A learned potential proposes how the ions follow a strain or a field, and directions in which it slides are pinned. That can leave one cell's modulus a fifth too high. The moduli are Voigt's averages, an upper bound. Neighbours are counted within 1.32 times the cation's usual distance to its three nearest anions, and their means are over the cations. The mean bond length averages each kind of bond's median. The formation energy is from the elements' crystals and molecules, whose runs had their own cutoff and k-meshes, with no correction. The electrons' responses are plain r²SCAN's. The spectrum is of independent electrons on a finer mesh, with the empty bands raised by HSE06's shift. Tauc's line is fitted where α is 30,000 to 200,000 per cm, and no gap is given where it ends well below the cells' lowest transitions. The index is at 633 nm, from ε∞ in a finite field, with that spectrum's dispersion.", "check_against_measurements": {"summary": "Against measurements on dense films and bulk glasses of oxides and oxynitrides, this method's mean error, and its root-mean-square error in a change, were: density 1% low and 5% (45 cases); Young's modulus 18% low and 21% (29 cases); index 1% high and 3% (34 cases); dielectric constant κ 3% low and 37% (76 cases); Tauc gap 13% low and 23% (31 cases, and 1 with no value). Over amorphous materials of all sorts, they were 1% high and 2% for 50 bond lengths, and 1% high and 13% for 53 coordination numbers. No formation energy or thermal conductivity was compared.", "properties": {"density": {"bar": "met", "least_change_taken_as_resolved": "12%"}, "Young's modulus": {"bar": "missed, with an error in a change of 21% (23% among films), against a bar of 11% and 64% for predicting no change", "least_change_taken_as_resolved": "26%"}, "refractive index": {"bar": "missed, with an error in a change of 4.1% among films, against a bar of 3.5% and 19% for predicting no change", "least_change_taken_as_resolved": "7%"}, "dielectric constant κ": {"bar": "missed, with an error in a change of 37% (45% among films), against a bar of 15% and 90% for predicting no change", "least_change_taken_as_resolved": "45%"}, "Tauc gap": {"bar": "missed, with an error in a change of 23%, against a bar of 9% and 39% for predicting no change", "least_change_taken_as_resolved": "26%"}, "mean bond length": {"bar": "missed, with an error in a change of 2.7% among films, against a bar of 2% and 22% for predicting no change", "least_change_taken_as_resolved": "4%"}, "mean coordination number": {"bar": "missed, with an error in a change of 13% (15% among films), against a bar of 10% and 69% for predicting no change", "least_change_taken_as_resolved": "17%"}}}, "atoms_in_the_cell": {"O": 63, "Si": 24, "Sr": 3, "Y": 8}, "density_g_per_cm3": 3.148, "youngs_modulus_gpa": 62.008, "mean_coordination": 4.714, "mean_bond_length_angstrom": 1.936, "formation_energy_ev_per_atom": -3.221, "static_dielectric_constant": 7.061, "refractive_index": 1.611, "tauc_gap_ev": 6.698, "bulk_modulus_gpa": 46.464, "shear_modulus_gpa": 24.268, "electronic_dielectric_constant": 2.556, "hse06_gap_between_levels_at_gamma_ev": 6.177, "failures": [], "structure_from_the_learned_potential": {"cubic_cell_side_angstrom": 11.21, "positions_angstrom": {"O": [[10.655, 6.477, 1.366], [11.194, 5.503, 8.303], [6.944, 1.791, 10.339], [1.676, 6.687, 2.844], [9.932, 7.344, 9.796], [4.548, 5.894, 9.202], [6.891, 0.867, 3.086], [10.328, 3.9, 4.766], [6.639, 7.199, 3.867], [0.352, 4.309, 2.514], [0.778, 11.105, 6.28], [4.267, 1.702, 10.243], [0.499, 3.251, 10.907], [8.261, 7.065, 1.842], [1.013, 7.877, 8.607], [9.62, 0.467, 2.619], [9.327, 4.625, 9.767], [0.346, 2.434, 7.318], [9.729, 0.68, 7.56], [2.639, 4.155, 9.71], [4.62, 7.665, 5.348], [2.634, 10.712, 10.171], [5.05, 5.083, 4.677], [5.489, 9.828, 3.849], [2.731, 2.95, 0.998], [6.046, 8.428, 1.498], [6.812, 6.305, 6.219], [0.187, 9.578, 10.379], [8.201, 10.797, 9.409], [5.32, 2.318, 1.255], [0.216, 10.01, 3.723], [3.571, 0.565, 2.241], [2.87, 9.436, 4.507], [0.454, 7.12, 6.205], [1.731, 5.385, 0.572], [9.996, 9.292, 8.121], [2.463, 5.91, 7.627], [3.257, 1.166, 5.826], [8.75, 6.236, 7.726], [6.134, 5.67, 1.815], [5.739, 4.035, 10.637], [6.687, 4.643, 8.321], [5.155, 10.45, 10.663], [4.031, 2.931, 3.333], [1.736, 4.141, 4.882], [0.677, 2.032, 3.542], [0.576, 0.598, 9.026], [7.822, 4.418, 3.957], [8.559, 1.956, 4.588], [4.831, 10.162, 6.193], [0.793, 0.465, 0.549], [7.601, 10.951, 0.668], [6.974, 6.368, 10.308], [9.835, 9.109, 1.877], [7.869, 10.005, 6.901], [8.318, 3.951, 6.453], [10.192, 7.392, 3.797], [9.475, 1.532, 10.721], [4.219, 0.224, 8.229], [4.046, 3.858, 7.529], [8.624, 2.707, 1.961], [8.746, 9.905, 4.26], [5.782, 1.354, 6.235]], "Si": [[8.919, 10.543, 7.968], [0.853, 5.757, 1.876], [9.769, 5.931, 8.976], [3.765, 2.123, 1.96], [8.098, 0.671, 10.681], [6.649, 7.146, 2.232], [3.421, 4.924, 8.507], [4.418, 9.237, 4.907], [0.204, 0.843, 7.396], [4.485, 0.51, 6.675], [8.368, 1.495, 2.981], [1.059, 10.972, 10.368], [10.924, 8.557, 9.258], [4.091, 0.107, 9.83], [5.711, 6.506, 5.014], [1.958, 3.92, 11.134], [9.764, 7.532, 2.264], [5.563, 2.447, 10.819], [5.998, 5.319, 9.64], [8.768, 3.577, 4.92], [1.016, 6.588, 7.599], [7.587, 5.213, 7.152], [9.902, 10.132, 3.168], [0.531, 3.594, 4.029]], "Sr": [[9.02, 7.971, 5.821], [6.985, 8.776, 10.467], [8.355, 4.892, 0.703]], "Y": [[10.91, 1.993, 1.388], [10.498, 2.82, 9.155], [5.995, 3.92, 2.995], [1.12, 8.004, 4.359], [3.601, 3.42, 5.519], [6.963, 11.055, 5.158], [1.797, 0.26, 4.39], [5.625, 10.652, 1.75]]}}, "structure_relaxed_by_dft": {"cubic_cell_side_angstrom": 11.189, "positions_angstrom": {"O": [[10.654, 6.487, 1.34], [11.172, 5.482, 8.29], [6.917, 1.771, 10.311], [1.686, 6.681, 2.853], [9.914, 7.32, 9.794], [4.539, 5.885, 9.185], [6.864, 0.885, 3.086], [10.311, 3.894, 4.759], [6.634, 7.183, 3.858], [0.342, 4.319, 2.496], [0.807, 11.062, 6.274], [4.232, 1.705, 10.221], [0.482, 3.261, 10.877], [8.254, 7.054, 1.834], [1.017, 7.849, 8.604], [9.602, 0.484, 2.604], [9.299, 4.603, 9.745], [0.361, 2.424, 7.3], [9.72, 0.671, 7.537], [2.638, 4.131, 9.68], [4.621, 7.653, 5.355], [2.619, 10.674, 10.145], [5.036, 5.072, 4.658], [5.489, 9.805, 3.844], [2.701, 2.931, 0.999], [6.04, 8.414, 1.48], [6.799, 6.279, 6.217], [0.173, 9.557, 10.38], [8.188, 10.775, 9.394], [5.292, 2.284, 1.253], [0.221, 10.005, 3.707], [3.539, 0.55, 2.258], [2.868, 9.424, 4.49], [0.437, 7.106, 6.197], [1.756, 5.381, 0.567], [9.983, 9.267, 8.112], [2.462, 5.886, 7.595], [3.257, 1.182, 5.807], [8.731, 6.231, 7.717], [6.13, 5.65, 1.807], [5.709, 4.024, 10.634], [6.678, 4.62, 8.327], [5.141, 10.449, 10.654], [4.013, 2.923, 3.328], [1.733, 4.18, 4.859], [0.689, 2.045, 3.528], [0.569, 0.593, 9.019], [7.792, 4.41, 3.976], [8.552, 1.946, 4.585], [4.819, 10.155, 6.184], [0.799, 0.471, 0.566], [7.591, 10.927, 0.679], [6.969, 6.354, 10.305], [9.817, 9.112, 1.854], [7.856, 9.977, 6.886], [8.322, 3.931, 6.467], [10.181, 7.389, 3.776], [9.459, 1.531, 10.704], [4.203, 0.226, 8.214], [4.063, 3.838, 7.512], [8.593, 2.719, 1.955], [8.727, 9.892, 4.24], [5.792, 1.356, 6.234]], "Si": [[8.909, 10.517, 7.955], [0.87, 5.764, 1.862], [9.749, 5.913, 8.965], [3.737, 2.107, 1.96], [8.084, 0.668, 10.668], [6.64, 7.131, 2.219], [3.423, 4.906, 8.483], [4.413, 9.222, 4.904], [0.224, 0.829, 7.38], [4.48, 0.527, 6.667], [8.345, 1.503, 2.973], [1.049, 10.948, 10.364], [10.907, 8.532, 9.255], [4.069, 0.109, 9.813], [5.707, 6.49, 5.008], [1.952, 3.913, 11.104], [9.754, 7.534, 2.239], [5.54, 2.433, 10.798], [5.983, 5.305, 9.641], [8.754, 3.565, 4.925], [1.014, 6.567, 7.584], [7.575, 5.192, 7.156], [9.888, 10.13, 3.151], [0.532, 3.608, 4.013]], "Sr": [[8.99, 7.949, 5.795], [6.938, 8.761, 10.426], [8.378, 4.883, 0.713]], "Y": [[10.891, 2.012, 1.38], [10.471, 2.808, 9.117], [5.979, 3.901, 2.983], [1.124, 7.996, 4.363], [3.585, 3.437, 5.505], [6.957, 11.043, 5.15], [1.805, 0.265, 4.361], [5.61, 10.63, 1.754]]}}, "run_times": ["melt and quench on the learned potential PET-MAD-S 1.6 (with VASP's single points, to correct its pressure), 6 runs (98 to 101 atoms): 3,985 to 6,358 s each on 4 vCPUs (AMD EPYC, Intel Xeon).", "r²SCAN+rVV10 relaxation in VASP, 6 runs (98 to 101 atoms): 457 to 1,000 s each on 16 vCPUs (AMD EPYC).", "r²SCAN response to a field in VASP, 4 runs (98 to 101 atoms): 1,630 to 2,625 s each on 16 vCPUs (AMD EPYC).", "r²SCAN+rVV10 force constants in VASP, 4 runs (98 to 101 atoms): 427 to 817 s each on 16 vCPUs (AMD EPYC, Intel Xeon).", "r²SCAN+rVV10 elastic constants in VASP, 6 runs (98 to 101 atoms): 769 to 1,389 s each on 16 vCPUs (AMD EPYC, Intel Xeon).", "HSE06 levels in VASP, 4 runs (98 to 101 atoms): 196 to 261 s each on 16 vCPUs (AMD EPYC, Intel Xeon).", "r²SCAN optical spectrum in VASP, 4 runs (98 to 101 atoms): 374 to 910 s each on 16 vCPUs (AMD EPYC, Intel Xeon)."]}